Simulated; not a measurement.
{"formula": "Cs2TlAgBr6", "space_group": "Fm-3m", "property": "formation and cohesive energy", "units": {"formation energy": "eV per atom", "cohesive energy": "eV per atom"}, "notes": ["These energies are for 0 K, without zero-point motion, and without spin–orbit coupling unless their method names it.", "The starting structure is a calculated one from the Materials Project, with 10 atoms in the primitive cell.", "A method without structure_from relaxed the crystal itself. Its time sums all of its runs on this crystal, with any search of magnetic orders. A method with structure_from starts from that ground state, whose runs its time leaves out, and so does one with relaxed_again_from, which then relaxes the crystal by its own method. Runs on elements and free atoms, which many crystals share, are mostly left out too. Machines differ, so like runs' times can differ severalfold. K-points are counted before symmetry."], "calculated": {"the local density approximation": [{"method": "LDA", "program": "our DFT code", "notes": ["Its PAW files were made for PBE, and in tests two programs' LDA formation energies typically differed by 0.01 eV per atom, and by 0.02 in oxides."], "values": {"formation energy": -1.043}, "vCPU_hours": 0.069, "longest_run": "Our DFT code, LDA single point with band energies (10 atoms, 5×5×5 k-mesh, bands at 109 k-points): 13 s on 4 vCPUs (AMD EPYC)"}], "GGAs": [{"method": "AM05", "program": "VASP 6.6.1", "values": {"formation energy": -1.007}}, {"method": "BLYP", "program": "our DFT code", "values": {"formation energy": -1.067}, "vCPU_hours": 0.11, "longest_run": "Our DFT code, BLYP single point with band energies (10 atoms, 5×5×5 k-mesh, bands at 84 k-points): 12 s on 4 vCPUs (AMD EPYC)"}, {"method": "PBE", "program": "VASP 6.6.1", "values": {"formation energy": -1.041}}, {"method": "PBE", "program": "our DFT code", "values": {"formation energy": -1.041}, "vCPU_hours": 0.097, "longest_run": "Our DFT code, PBE single point with band energies (10 atoms, 5×5×5 k-mesh, bands at 97 k-points): 12 s on 4 vCPUs (AMD EPYC)"}, {"method": "PBEsol", "program": "our DFT code", "values": {"formation energy": -1.035}, "vCPU_hours": 0.063, "longest_run": "Our DFT code, PBEsol single point with band energies (10 atoms, 5×5×5 k-mesh, bands at 97 k-points): 12 s on 4 vCPUs (AMD EPYC)"}, {"method": "PBEsol", "program": "VASP 6.6.1", "values": {"formation energy": -1.037}}, {"method": "revPBE", "program": "our DFT code", "values": {"formation energy": -1.015}, "vCPU_hours": 0.098, "longest_run": "Our DFT code, revPBE relaxation (10 atoms, 6×6×6 k-mesh, 4 steps): 9 s on 4 vCPUs (AMD EPYC)"}, {"method": "RPBE", "program": "our DFT code", "values": {"formation energy": -1.015}, "vCPU_hours": 0.084, "longest_run": "Our DFT code, RPBE single point with band energies (10 atoms, 5×5×5 k-mesh, bands at 84 k-points): 12 s on 4 vCPUs (AMD EPYC)"}], "GGAs with dispersion forces": [{"method": "BEEF-vdW", "program": "VASP 6.6.1", "values": {"formation energy": -1.085}}, {"method": "optB86b-vdW", "program": "VASP 6.6.1", "values": {"formation energy": -1.073}}, {"method": "optB88-vdW", "program": "VASP 6.6.1", "values": {"formation energy": -1.096}}, {"method": "PBE+D3", "program": "our DFT code", "values": {"formation energy": -1.049}, "vCPU_hours": 0.068, "longest_run": "Our DFT code, PBE+D3 single point with band energies (10 atoms, 5×5×5 k-mesh, bands at 97 k-points): 12 s on 4 vCPUs (AMD EPYC)"}, {"method": "rev-vdW-DF2", "program": "VASP 6.6.1", "values": {"formation energy": -1.063}}, {"method": "revPBE+D3", "program": "our DFT code", "values": {"formation energy": -1.038}, "vCPU_hours": 0.1, "longest_run": "Our DFT code, revPBE+D3 single point with band energies (10 atoms, 5×5×5 k-mesh, bands at 97 k-points): 13 s on 4 vCPUs (AMD EPYC)"}, {"method": "rVV10", "program": "VASP 6.6.1", "values": {"formation energy": -1.054}}, {"method": "vdW-DF-cx", "program": "VASP 6.6.1", "values": {"formation energy": -1.062}}, {"method": "vdW-DF2", "program": "VASP 6.6.1", "values": {"formation energy": -1.11}}, {"method": "vdW-DF3-opt2", "program": "VASP 6.6.1", "values": {"formation energy": -1.061}}], "meta-GGAs": [{"method": "LAK", "program": "VASP 6.6.1", "values": {"formation energy": -1.213}}, {"method": "MS2", "program": "VASP 6.6.1", "values": {"formation energy": -1.082}}, {"method": "revTPSS", "program": "VASP 6.6.1", "notes": ["In our tests this functional took one or more elements, which it isn't run on, to energies that seem too low by over 0.1 eV per atom. A compound could do the same."], "values": {"formation energy": -1.072}}, {"method": "r²SCAN", "program": "our DFT code", "values": {"formation energy": -1.22, "cohesive energy": 2.65}, "vCPU_hours": 0.1, "longest_run": "Our DFT code, r²SCAN single point with band energies (10 atoms, 5×5×5 k-mesh, bands at 47 k-points): 9 s on 4 vCPUs (AMD EPYC)"}, {"method": "r²SCAN", "program": "VASP 6.6.1", "values": {"formation energy": -1.219, "cohesive energy": 2.64}}, {"method": "r²SCAN", "program": "ABINIT 10.8.3", "values": {"formation energy": -1.215}}, {"method": "r²SCAN+D3", "program": "our DFT code", "values": {"formation energy": -1.218}, "vCPU_hours": 0.1, "longest_run": "Our DFT code, r²SCAN+D3 single point with band energies (10 atoms, 5×5×5 k-mesh, bands at 47 k-points): 9 s on 4 vCPUs (AMD EPYC)"}, {"method": "r²SCAN+D4", "program": "our DFT code", "values": {"formation energy": -1.209}, "vCPU_hours": 0.11, "longest_run": "Our DFT code, r²SCAN+D4 single point with band energies (10 atoms, 5×5×5 k-mesh, bands at 47 k-points): 10 s on 4 vCPUs (AMD EPYC)"}, {"method": "r²SCAN+rVV10", "program": "our DFT code", "values": {"formation energy": -1.218, "cohesive energy": 2.82}, "vCPU_hours": 0.17, "longest_run": "Our DFT code, r²SCAN+rVV10 single point with band energies (10 atoms, 5×5×5 k-mesh, bands at 97 k-points): 12 s on 16 vCPUs (Intel Xeon)"}, {"method": "r²SCAN-L", "program": "VASP 6.6.1", "notes": ["In our tests this functional took one or more elements, which it isn't run on, to energies that seem too low by over 0.1 eV per atom. A compound could do the same."], "values": {"formation energy": -1.174}}, {"method": "SCAN", "program": "VASP 6.6.1", "values": {"formation energy": -1.17}}, {"method": "r²SCAN+rVV10, corrected for spin–orbit coupling", "program": "our DFT code", "structure_from": "r²SCAN+rVV10", "spin_orbit_shift_from": {"formation energy": "r²SCAN+rVV10+SOC in our DFT code"}, "values": {"formation energy": -1.209}, "vCPU_hours": 0.21, "longest_run": "Our DFT code, r²SCAN+rVV10+SOC single point with density of states (10 atoms, 4×4×4 k-mesh, 8×8×8 k-mesh for the density of states): 43 s on 16 vCPUs (Intel Xeon)"}, {"method": "r²SCAN, corrected for spin–orbit coupling", "program": "our DFT code", "structure_from": "r²SCAN", "spin_orbit_shift_from": {"formation energy": "r²SCAN+SOC in our DFT code"}, "values": {"formation energy": -1.21}, "vCPU_hours": 0.13, "longest_run": "Our DFT code, r²SCAN+SOC single point with density of states (10 atoms, 4×4×4 k-mesh, 8×8×8 k-mesh for the density of states): 21 s on 16 vCPUs (AMD EPYC)"}], "hybrid functionals": [{"method": "B3LYP", "program": "our DFT code", "values": {"formation energy": -1.163}, "vCPU_hours": 2.9, "longest_run": "Our DFT code, B3LYP single point (10 atoms, 4×4×4 k-mesh, spin-polarised): 1.9 min on 16 vCPUs (AMD EPYC)"}, {"method": "HSE06", "program": "our DFT code", "values": {"formation energy": -1.142}, "vCPU_hours": 3.1, "longest_run": "Our DFT code, HSE06 single point (10 atoms, 4×4×4 k-mesh, spin-polarised): 2.2 min on 16 vCPUs (Intel Xeon)"}, {"method": "HSE06", "program": "VASP 6.6.1", "values": {"formation energy": -1.139}}, {"method": "HSE06+D3", "program": "our DFT code", "values": {"formation energy": -1.168}, "vCPU_hours": 1.9, "longest_run": "Our DFT code, HSE06+D3 single point (10 atoms, 4×4×4 k-mesh, spin-polarised): 2.7 min on 16 vCPUs (Intel Xeon)"}, {"method": "HSEsol", "program": "our DFT code", "values": {"formation energy": -1.149}, "vCPU_hours": 1.9, "longest_run": "Our DFT code, HSEsol relaxation (10 atoms, 4×4×4 k-mesh, 4 steps): 2.8 min on 16 vCPUs (Intel Xeon)"}, {"method": "PBE0", "program": "our DFT code", "values": {"formation energy": -1.155}, "vCPU_hours": 2.1, "longest_run": "Our DFT code, PBE0 single point (10 atoms, 4×4×4 k-mesh, spin-polarised): 1.9 min on 16 vCPUs (AMD EPYC)"}, {"method": "r²SCAN0", "program": "our DFT code", "values": {"formation energy": -1.275}, "vCPU_hours": 1.9, "longest_run": "Our DFT code, r²SCAN0 single point (10 atoms, 4×4×4 k-mesh, spin-polarised): 1.9 min on 16 vCPUs (Intel Xeon)"}, {"method": "r²SCANh", "program": "our DFT code", "values": {"formation energy": -1.243}, "vCPU_hours": 2.4, "longest_run": "Our DFT code, r²SCANh relaxation (10 atoms, 4×4×4 k-mesh, 3 steps): 3.9 min on 16 vCPUs (AMD EPYC)"}, {"method": "HSE06, corrected for spin–orbit coupling", "program": "our DFT code", "structure_from": "HSE06", "spin_orbit_shift_from": {"formation energy": "r²SCAN+SOC in our DFT code"}, "values": {"formation energy": -1.133}, "vCPU_hours": 2.1, "longest_run": "Our DFT code, HSE06+SOC single point with band energies (10 atoms, 3×3×3 k-mesh, bands at 1 k-point): 3.3 min on 16 vCPUs (Intel Xeon)"}]}, "without_a_value": [{"methods": ["OFR2 in VASP"], "why": "Our set-up doesn't run it."}]}